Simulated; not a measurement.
{"formula": "Y5SiS4", "space_group": "I4/m", "property": "electron–phonon coupling and superconductivity", "method": {"name": "Harmonic phonons and their coupling to the electrons by linear response in r²SCAN, without spin–orbit coupling, and then the isotropic Eliashberg equations, with an assumed μ* of 0.13, the conventional value (arXiv:cond-mat/9604124), which we take at the phonons' root mean square energy", "program": "dft", "known_error": "In our tests on 39 superconductors it gave 0.3 to 5.5 times the measured transition temperature, and typically 1.3 times, on 20 its λ was typically 1.5 times the value inferred from experiment, and a few metals that hardly superconduct, or don't, got transitions of up to 12 K."}, "notes": ["The mesh of phonons stands for a supercell 11 Å wide. The electrons' smearing of 0.4 eV, with which the phonons were calculated, can hide a weak charge-density wave. For the sums over the Fermi surface, the phonons and their coupling were interpolated onto a much denser mesh.", "A transition temperature of zero means that none was found down to 0.1 K.", "Our own script gets the gap at 0 K, which is Δ and not 2Δ, from the isotropic transition by Mitrović's fit, the coherence length from that gap, and the penetration depth from λ and the plasma energy, as means over directions for a crystal without defects."], "caution": "Some of these results are doubtful; see the notes after them.", "structure": {"cell": {"a": 8.865, "c": 5.599}, "sites": [["Y", "2a", 0, 0, 0], ["Y", "8h", 0.2032, 0.4014, 0], ["Si", "2b", 0, 0, 0.5], ["S", "8h", 0.0997, 0.6976, 0]], "relaxed_in": "r²SCAN", "starting_structure": "a calculated one from the Alexandria database"}, "values": {"electron_phonon_coupling_lambda": 0.35, "lambda_by_the_element_that_moves": {"Y": 0.24, "Si": 0.02, "S": 0.09}, "three_lowest_branches_share_of_lambda_percent": 10, "most_strongly_coupled_share_of_the_zone_that_gives_half_of_lambda_percent": 44, "superconducting_temperature_K": 0.12, "superconducting_temperature_at_other_mu_star_K": {"0.10": 0.39, "0.16": 0}, "superconducting_temperature_anisotropic_K": 0.14, "superconducting_temperature_by_mcmillans_formula_K": 0.14, "superconducting_temperature_by_allen_and_dynes_formula_K": 0.14, "superconducting_gap_meV": 0.019, "london_penetration_depth_nm": 46, "coherence_length_nm": 6500, "sommerfeld_coefficient_with_phonon_enhancement_mJ_per_K2_per_mol_of_formula_units": 11, "states_of_both_spins_at_fermi_level_per_eV_per_atom": 0.33, "plasma_energy_eV": 5.0, "root_mean_square_fermi_speed_1e6_m_per_s": 0.79, "coupling_weighted_logarithmic_mean_phonon_energy_meV": 19, "coupling_weighted_root_mean_square_phonon_energy_meV": 23, "lambda_times_mean_square_phonon_energy_meV2": 180, "phonon_energy_below_which_half_of_lambda_lies_meV": 17, "highest_phonon_energy_meV": 42}, "ground_state": {"method": "r²SCAN", "program": "dft", "energy_above_hull_meV_per_atom": 0, "magnetic_order": "none"}, "notes_on_the_results": {"notes": ["The anisotropic transition temperature is from equations that let the gap vary over the Fermi surface, and follow the density of states away from the Fermi level. At a quarter of that temperature, the middle 90% of the states at the Fermi level have gaps of 0.014 to 0.025 meV, a spread of 53% of their mean. With a transition under 1 K, that spread is unsure, and isn't among the values.", "With an eighth of the points on the mesh for the Fermi surface, λ comes out within 1%, and the transition within 0.1 K. The full mesh's density of states is within 3% of the converged one. The phonons' own mesh wasn't refined."]}, "run_times": {"this_property": ["r²SCAN single point, 2 runs (10 atoms): 5 s (45 k-points) and 7 s (384 k-points) on 4 vCPUs.", "r²SCAN relaxation (10 atoms, 180 k-points, 2 steps): 11 s on 4 vCPUs (Intel Xeon 6975P-C).", "r²SCAN DFPT electron–phonon coupling with its ground state, Boltzmann resistivity and Eliashberg equations (10 atoms, 6×6×6 k-mesh, 2×2×2 q-mesh, 16×16×16 fine k- and q-mesh): 18 min on 60 vCPUs (Intel Xeon).", "Together these used 18 vCPU-hours."]}}